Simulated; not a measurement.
{"formula": "ScGeSbO6", "space_group": "P4_2nm", "property": "point defect", "of": {"defect": "W on Sb's site"}, "method": {"name": "r²SCAN supercell at one k-point, searched from several starting structures in PBEsol, relaxed in VASP, given its energies by single points in our DFT code, corrected for its size, and set against HSE06's band edges", "program": "VASP 6.6.1 for the supercells' structures, with our DFT code for their energies, our DFT code for the band edges and the permittivity, and pydefect 0.10.1 for the correction", "known_error": "Twenty donors' levels were 0.15 eV from measured ones on average, but the seven deeper than 0.1 eV were 0.4 off and the worst 1.4; formation energies were 0.5 eV off for Schottky and Frenkel pairs, nearly all in halides, and a like calculation of neutral oxygen vacancies was 0.8 eV off. All those tests but the oxygen vacancies' had VASP's energies for the supercells, and not our DFT code's. The cells weren't relaxed again in our DFT code, which would usually change the energies only slightly. A capture's relaxation and emission peak are more sensitive to that."}, "notes": ["Charges from +1 to −1 were calculated, in a supercell of 90 atoms whose images lie 10.3 Å apart. There, at one mean-value k-point, away from Γ, VASP relaxed ten defect structures with PBEsol, and then, with r²SCAN, the best at each charge that the defect held. A relaxation stops, often at its first step in the second functional, once it is predicted to gain under 4 meV more in the first or 8 meV in the second, and that gain is counted. One that runs out of steps may have up to 50 meV left. The size correction (after Kumagai and Oba) uses a static permittivity of 12.4 to 14.9 by axis.", "Where W has a partly filled d or f shell, its levels are less sure, since r²SCAN misplaces such a shell.", "Spin–orbit coupling is left out, though it is strong in the 5d shell of W, so any level or spin that involves that shell is less sure.", "The remaining notes are on the crystal's structure and ground state.", "The gap in r²SCAN is typically 20 to 30% too narrow, by our tests."], "caution": "Some of these results are doubtful; see the notes after them.", "structure": {"cell": {"a": 4.631, "c": 9.16}, "sites": [["Sc", "2a", 0, 0, 0], ["Ge", "2a", 0, 0, 0.332], ["Sb", "2a", 0, 0, 0.6668], ["O", "4c", 0.184, 0.184, 0.4934], ["O", "4c", 0.1955, 0.1955, 0.1784], ["O", "4c", 0.2069, 0.2069, 0.8257]], "relaxed_in": "r²SCAN", "starting_structure": "a calculated one from the Alexandria database"}, "values": {"host_band_gap_eV": 3.79, "stable_charges": [1, 0], "transition_levels": [{"charges": "+1/0", "above_valence_band_eV": 2.93, "below_conduction_band_eV": 0.86}], "formation_energy_with_fermi_level_at_valence_band_top_eV": {"+1": -2.2, "0": 0.72, "-1": 4.73}, "formation_energy_with_fermi_level_in_mid_gap_eV": -0.31, "growth_for_these_energies": {"favours_the_defect": "most", "chemical_potentials_from_elements_at_0_K_eV": {"W": -3.44, "Sb": -0.65}, "in_equilibrium_with": ["the phases into which the crystal would decompose, in its place", "solid GeO₂ from the Materials Project", "solid ScSbO₄ from OQMD", "solid Sc₂Ge₂O₇ from the Materials Project", "solid WSb₂O₆", "solid Sc₂W₃O₁₂ from the Materials Project"]}, "unpaired_electrons": {"+1": 0, "0": 1}, "capture_of_a_carrier": {"charge_before": 0, "captures": "hole", "zero_phonon_line_eV": 2.93, "relaxation_energy_eV": 1.06, "mean_phonon_energy_meV": 80, "huang_rhys_factor": null, "classical_barrier_to_nonradiative_capture_eV": null, "emission_peak_if_radiative_eV": 1.87, "emission_width_at_300_K_eV": 0.72}}, "ground_state": {"method": "r²SCAN", "program": "our DFT code", "energy_above_hull_meV_per_atom": 48, "magnetic_order": "none"}, "notes_on_the_results": {"notes": ["Aligned by the mean electrostatic potential, HSE06's valence-band top lies 0.85 eV below r²SCAN's, and its conduction-band bottom 0.33 eV above r²SCAN's, whose gap is 2.61 eV with the supercell's settings. These values leave out spin–orbit coupling, which hardly changes the ground state's gap. Unless it is said below, a deep level stays put while those edges move, so its depth changes by that edge's shift.", "The formation energies and levels are from single points in our DFT code with r²SCAN, at the same k-point, on the structures that VASP relaxed: the perfect cell's and the defect's at charges of +1, 0 and −1. The elements' energies are our DFT code's too, as the chemical potentials are. The structures, the spins, the orbitals that decide which states count and the relaxation that follows a capture are VASP's. So are r²SCAN's own gap and band edges above, and the energy by which the perfect crystal traps a carrier, which therefore compares only roughly with the energies here.", "No negative state was found to be stable in the gap (though the crossing (0/−1) lies only 0.21 eV inside the conduction band).", "At a charge of +1, it has 6 O at 1.88 to 1.97 Å, where Sb had 6 O at 1.99 Å. At a charge of 0, with one unpaired electron and 78% of the atoms' spin on one W, it has 6 O at 1.95 to 2.02 Å, where Sb had 6 O at 1.99 Å.", "These energies put the crystal 36 meV per atom above its competing phases of other formulas, so it is taken as level with them, which narrows the chemical potentials' range or fixes them.", "At a charge of 0 the defect can capture a hole from the valence-band top, which frees 2.93 eV. The atoms then move, by 1.6 amu^½ Å in mass-weighted distance, and give 1.06 eV to phonons, so the emission peaks at 1.87 eV. Of that relaxation, 0.34 eV is the correction for the cell's size, mostly for the ions' polarisation beyond it. The motion and its forces are only those within the cell. By the forces that set off that motion, the phonons' mean energy is 80 meV. That makes the band 0.69 eV wide at half its height in the cold, and 0.72 eV at 300 K. The classical barrier to capture and the Huang–Rhys factor are too sensitive to the small forces that were left on the initial structure to be given. Any error in HSE06's gap passes into these energies. Stiff modes rule the phonons' mean energy, so a Huang–Rhys factor made from it would be a lower bound. This isn't the light of a transition within W's own d or f shells, which wasn't calculated. The hole is taken from its band's edge, though by this method it first traps itself in this crystal, by 0.27 eV, which would lower the zero-phonon line by as much. In our tests in GaN, this method's emission peaks were 0.15 to 0.9 eV too low.", "O₂ is taken as no richer than at 1000 K and 1 bar, and all else is at 0 K. With the Fermi level less than 2.20 eV above the valence-band top its energy is below zero, so it would form until it had pushed the Fermi level back.", "Only the nearest neighbours are listed, so longer bonds may be left out. HSE06 often makes so wide a gap too narrow, by a few tenths of an eV or, in the widest, by over 2 eV, so levels may lie further from one edge or both than is given, and one just inside the true gap may be missed. The edges' error also passes into the formation energies of charged states, and of those with a shallow or localised carrier.", "The remaining notes are on the crystal's structure and ground state.", "The crystal lies 48 meV per atom above another structure of this formula, one from our own calculations in space group P321."]}, "run_times": {"this_property": ["Our DFT code, r²SCAN single point (18 atoms, 75 k-points): 6 s on 4 vCPUs (AMD EPYC).", "Our DFT code, HSE06 single point (18 atoms, 75 k-points): 30 s on 16 vCPUs (AMD EPYC).", "Our DFT code, r²SCAN single point with band energies (18 atoms, 128 k-points, bands at 4 k-points): 9 s on 4 vCPUs (AMD EPYC).", "Our DFT code, r²SCAN DFPT Γ-point phonons, permittivity and Born charges with their ground state (18 atoms, 64 k-points, further k-points of its own for the field's response): 41 s on 16 vCPUs (AMD EPYC).", "pydefect, finite-size charge corrections, 12 runs: 2 s each on 4 vCPUs, summing to 24 s.", "Our DFT code, r²SCAN single point, 4 runs (90 atoms, 1 k-point): from 28 s (charged cell) to 56 s (spin-polarised) on 4 vCPUs (Intel Xeon), summing to 2.5 min.", "Its runs, timed or not, include those on the perfect crystal, and any on an element, but not those behind its hull of competing phases."]}}